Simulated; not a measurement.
{"subject": "A step of wet etching: the Si–N bond of Si(NH₂)₃–NH₂, attacked in water by F⁻, with 4 further water molecules", "context": "The cluster is a free molecule that stands for one site of silicon nitride, with no lattice to hold it. The etchant is met in ammonium fluoride and buffered HF. Clusters and etchants are crossed systematically, so this needn't be a workable etch, and one step's rate isn't a film's etch rate.", "cluster_smiles": "N[Si:1](N)(N)[NH2:2]", "etchant_smiles": "[F-:3]", "numbered_atoms": "1 is the centre, 2 leaves it, and 3 or an atom like it attacks. Protons on N, O, S and halogens are free to move, so the names are of the starting forms.", "total_charge": -1, "method": {"search": "A learned potential (OrbMol-v2), with a correction for the solvent that we fitted to DFT, searched at random for the complexes, intermediates and saddles, with protons passing directly or by way of the other molecules. It kept only paths on which the named etchant breaks the named bond, though a water may bind the centre too, and which leave the cluster's other bonds whole. So an attack by another of the molecules, on another bond or on a capping group may be faster. Most of that search ran on a quicker network that we taught to copy the potential, which then refined the lowest. All structures are closed shells, so no path by way of radicals, or of the solid's own electrons and holes, was searched.", "structures_and_vibrations": "B3LYP-D4 in PySCF, in a C-PCM continuum of water with SMD's radii (but at least 2 Å for metals), then converged the lowest candidates, followed each saddle downhill to both its ends by relaxations in short steps, and gave the vibrations, by differences of its forces. Its basis is def2-SVP on H to F, and def2-TZVP on heavier atoms without the main groups' f functions, with diffuse functions on N, chalcogens and halogens. Every structure, vibration and energy here is from DFT or beyond. ", "energies": "Final energies are single points by PySCF, in the def2-TZVPD basis with density fitting, in SMD's continuum of water at 25 °C, with SMD18's radii for Br and I and at least 2 Å for each metal. Elements past Kr have def2's scalar-relativistic core potentials, and there is no other relativity, no spin–orbit coupling and no counterpoise correction. The second continuum is C-PCM, with 1.2 times the van der Waals radii (1.32 Å for H, and at least 2.4 Å for metals) and no surface tensions. The values in a vacuum are on the same structures. There most ions with two or more negative charges don't bind their last electrons, which only the basis holds in. CCSD(T) is a composite estimate of its basis limit in a vacuum, with ωB97M-V's solvation energy added: Hartree–Fock in quadruple zeta, MP2's correlation extrapolated from triple and quadruple zeta (both by PySCF), and Psi4's DLPNO-CCSD(T) less its local MP2 in triple zeta, with its normal cut-offs, but for a tight one on pairs and looser ones on triples. The bases are jun-cc-pV(n+d)Z for H, B to F and Al to Cl, cc-pwCVnZ for the d block, and aug-cc-pwCVnZ less its highest diffuse shell for the heavier p block, with core potentials from Cu on. The d block's outer cores and the heavier p block's d shells are correlated, and other cores are frozen. On 14 small reactions of ours, the local approximation was 0.014 eV (0.6% of their mean size) from canonical CCSD(T) on average, and at most 0.04 eV (3%), and bound every complex a little too weakly.", "charges_and_bond_orders": "Charges, Wiberg's bond orders (both in intrinsic atomic orbitals) and frontier levels are ωB97M-V's in SMD. Atoms are numbered by their lines in that point's own structure, and angles are in degrees.", "free_energies": "A free energy adds to each method's energy the zero-point and thermal terms of a rigid rotor and harmonic oscillator, with Grimme's free-rotor entropy for soft modes, at 1 mol/L. Each state is the lowest arrangement that was found for it, with no symmetry number or entropy of conformers, so values are for one bond. Changes of conformer and of hydrogen bonds, the moves of protons away from an intermediate's centre or within the reactants' and products' complexes, and a metal's uptake of water are all taken to be fast.", "barriers_and_rates": "The barrier is the largest rise in free energy along the path, from the separate reactants, their complex, or any intermediate that is reached before that rise's top. B3LYP-D4, with estimated thermal terms, judges which minima off the path are so reached. But where such a minimum seemed deep enough to raise the barrier, and its way in lay within about 30 kJ/mol of that top, ωB97M-V at 25 °C settles it for all methods. Every method's barrier is along the path that is lowest by ωB97M-V, which needn't be its own lowest. Rates are Eyring's, with no tunnelling or recrossing. The continuum is that of pure water at 25 °C at every temperature, which is a rough stand-in for a hot or concentrated bath, and its own entropy is counted in the energy. Bringing molecules together costs a gas's entropy here, so a barrier from the separate reactants probably grows too fast with temperature, by roughly 15 kJ/mol in 100 K, and these rates give no reliable activation energy."}, "known_errors": "These calculations missed their check against measurements, in every method. On 31 measured rates of molecules in water, ωB97M-V's barriers are 13 kJ/mol (17%) off on average, which is over a hundredfold in rate. It orders 49 of 53 clearly different pairs of molecules' rates rightly, but its differences are about as far off as the measured ones are large. Against 19 etch rates of Si, Ge and their compounds, each taken as one site's barrier, it's 27 kJ/mol (30%) off, and orders only 16 of 21 clear pairs rightly, so it doesn't predict selectivities. Its 22 activation energies are 30 kJ/mol (51%) too low on average. No molecule tested an oxidation, fluoride's attack on Si, or any bond of Si or Ge but Si–O, and nothing tested HfO₂, ZrO₂, a low-k film or any III–V compound but AlN. For Si–N bonds, ωB97M-V's barriers are 38 kJ/mol (40%) too low on average against six etch rates of silicon nitride, and they wrongly make it faster than silica in dilute HF. In our own tests, three new searches in place of the one, with an earlier and less thorough way of following them up, moved 102 barriers by 4 kJ/mol (6%) on average, 13 of them by over 10, and by at most 26. Converging and vibrating the structures again in a triple-zeta basis on every atom moved 21 smaller cases' barriers by 1.2 kJ/mol (1.4%) on average, and by at most 4. The forces leave out the grid's response. Adding it, on a finer grid, moved 34 structures' free energies by 0.3 kJ/mol on average (0.4% of a typical barrier), and by at most 3.", "separate_reactants": {"about": "The zero of every level is the cluster alone at 1 mol/L, and the etchant together with its waters at 1 mol/L, each in the continuum. The etchant's waters are arranged as in a further search, for forms with fewer hydrogen bonds, whose softer vibrations lower the free energy. ", "cluster": {"centre": "Si2", "centre's_charge": 1.73, "centre's_neighbours": [{"atoms": "Si2–N5", "group": "NH₂, which leaves", "length_ang": 1.724, "bond_order": 0.8, "charge": -1.06, "hydrogen_bonds_accepted": 0}, {"atoms": "Si2–N1", "group": "NH₂", "length_ang": 1.724, "bond_order": 0.8, "charge": -1.06, "hydrogen_bonds_accepted": 0, "angle_from_the_leaving_atom": 103}, {"atoms": "Si2–N3", "group": "NH₂", "length_ang": 1.724, "bond_order": 0.8, "charge": -1.06, "hydrogen_bonds_accepted": 0, "angle_from_the_leaving_atom": 103}, {"atoms": "Si2–N4", "group": "NH₂", "length_ang": 1.724, "bond_order": 0.8, "charge": -1.06, "hydrogen_bonds_accepted": 0, "angle_from_the_leaving_atom": 123}], "highest_filled_eV": -9.204, "lowest_empty_eV": 0.841}, "etchant_with_its_waters": {"molecules": "F⁻ + 4 H₂O", "highest_filled_eV": -11.175, "imaginary_modes_counted_as_real_per_cm": ["52i", "10i"]}}, "mechanism": "associative: the centre takes a new group, and the bond breaks afterwards", "lowest_path_found": [{"point": "the reactants' complex", "molecules": "SiH₈N₄ + F⁻ + 4 H₂O", "free_energy_at_25_C_kJ_per_mol": {"ωB97M-V": 39.8, "PBE0-D3(BJ)": 31.2, "r²SCAN-D4": 29.1, "LC-ωPBE-D3(BJ)": 40.8, "CCSD(T)": 43.5, "ωB97M-V in C-PCM": 46.0}, "energy_without_thermal_terms_by_ωB97M-V_kJ_per_mol": -44.8, "centre": "Si2", "centre's_charge": 1.75, "centre's_neighbours": [{"atoms": "Si2–N5", "group": "NH₂, which leaves", "length_ang": 1.731, "bond_order": 0.78, "charge": -1.03, "hydrogen_bonds_accepted": 1}, {"atoms": "Si2–N1", "group": "NH₂", "length_ang": 1.736, "bond_order": 0.76, "charge": -1.02, "hydrogen_bonds_accepted": 1, "angle_from_the_leaving_atom": 104}, {"atoms": "Si2–N3", "group": "NH₂", "length_ang": 1.732, "bond_order": 0.77, "charge": -1.02, "hydrogen_bonds_accepted": 1, "angle_from_the_leaving_atom": 117}, {"atoms": "Si2–N4", "group": "NH₂", "length_ang": 1.716, "bond_order": 0.83, "charge": -1.05, "hydrogen_bonds_accepted": 0, "angle_from_the_leaving_atom": 107}]}, {"point": "saddle 1", "what": "Between the two ends of its descents, Si2–F6 forms.", "unstable_mode_per_cm": "142i", "that_mode_mostly_changes": ["Si2–F6"], "free_energy_at_25_C_kJ_per_mol": {"ωB97M-V": 70.3, "PBE0-D3(BJ)": 71.2, "r²SCAN-D4": 62.5, "LC-ωPBE-D3(BJ)": 76.6, "CCSD(T)": 76.7, "ωB97M-V in C-PCM": 73.8}, "energy_without_thermal_terms_by_ωB97M-V_kJ_per_mol": -13.6, "centre": "Si2", "centre's_charge": 1.72, "centre's_neighbours": [{"atoms": "Si2–N5", "group": "NH₂, which leaves", "length_ang": 1.732, "bond_order": 0.79, "charge": -1.05, "hydrogen_bonds_accepted": 0}, {"atoms": "Si2–N1", "group": "NH₂", "length_ang": 1.734, "bond_order": 0.8, "charge": -1.05, "hydrogen_bonds_accepted": 0, "angle_from_the_leaving_atom": 119}, {"atoms": "Si2–N3", "group": "NH₂", "length_ang": 1.785, "bond_order": 0.69, "charge": -1.01, "hydrogen_bonds_accepted": 1, "angle_from_the_leaving_atom": 97}, {"atoms": "Si2–N4", "group": "NH₂", "length_ang": 1.765, "bond_order": 0.7, "charge": -0.99, "hydrogen_bonds_accepted": 1, "angle_from_the_leaving_atom": 118}, {"atoms": "Si2–F6", "group": "F", "length_ang": 2.251, "bond_order": 0.19, "charge": -0.68, "hydrogen_bonds_accepted": 2, "angle_from_the_leaving_atom": 81}]}, {"point": "intermediate 1", "what": "an adduct", "molecules": "SiH₈N₄F⁻ + 4 H₂O", "free_energy_at_25_C_kJ_per_mol": {"ωB97M-V": 62.2, "PBE0-D3(BJ)": 53.7, "r²SCAN-D4": 48.0, "LC-ωPBE-D3(BJ)": 65.1, "CCSD(T)": 62.7, "ωB97M-V in C-PCM": 63.3}, "energy_without_thermal_terms_by_ωB97M-V_kJ_per_mol": -29.2, "centre": "Si2", "centre's_charge": 1.75, "centre's_neighbours": [{"atoms": "Si2–N5", "group": "NH₂, which leaves", "length_ang": 1.777, "bond_order": 0.7, "charge": -1.0, "hydrogen_bonds_accepted": 1}, {"atoms": "Si2–N1", "group": "NH₂", "length_ang": 1.846, "bond_order": 0.6, "charge": -1.01, "hydrogen_bonds_accepted": 1, "angle_from_the_leaving_atom": 96}, {"atoms": "Si2–N3", "group": "NH₂", "length_ang": 1.779, "bond_order": 0.71, "charge": -0.99, "hydrogen_bonds_accepted": 1, "angle_from_the_leaving_atom": 121}, {"atoms": "Si2–N4", "group": "NH₂", "length_ang": 1.773, "bond_order": 0.71, "charge": -0.99, "hydrogen_bonds_accepted": 1, "angle_from_the_leaving_atom": 118}, {"atoms": "Si2–F6", "group": "F", "length_ang": 1.79, "bond_order": 0.42, "charge": -0.69, "hydrogen_bonds_accepted": 0, "angle_from_the_leaving_atom": 88}]}, {"point": "saddle 2", "what": "Between the two ends of its descents, H26 moves from O10 to N1.", "unstable_mode_per_cm": "1050i", "that_mode_mostly_changes": ["N1–H26", "O10–H26"], "free_energy_at_25_C_kJ_per_mol": {"ωB97M-V": 66.1, "PBE0-D3(BJ)": 52.9, "r²SCAN-D4": 44.1, "LC-ωPBE-D3(BJ)": 65.3, "CCSD(T)": 68.5, "ωB97M-V in C-PCM": 70.0}, "energy_without_thermal_terms_by_ωB97M-V_kJ_per_mol": -17.9, "centre": "Si2", "centre's_charge": 1.76, "centre's_neighbours": [{"atoms": "Si2–N5", "group": "NH₂, which leaves", "length_ang": 1.765, "bond_order": 0.73, "charge": -1.0, "hydrogen_bonds_accepted": 1}, {"atoms": "Si2–N1", "group": "NH₂", "length_ang": 1.903, "bond_order": 0.52, "charge": -0.9, "hydrogen_bonds_accepted": 1, "angle_from_the_leaving_atom": 90}, {"atoms": "Si2–N3", "group": "NH₂", "length_ang": 1.771, "bond_order": 0.71, "charge": -1.0, "hydrogen_bonds_accepted": 1, "angle_from_the_leaving_atom": 122}, {"atoms": "Si2–N4", "group": "NH₂", "length_ang": 1.765, "bond_order": 0.72, "charge": -1.0, "hydrogen_bonds_accepted": 1, "angle_from_the_leaving_atom": 120}, {"atoms": "Si2–F6", "group": "F", "length_ang": 1.761, "bond_order": 0.44, "charge": -0.68, "hydrogen_bonds_accepted": 0, "angle_from_the_leaving_atom": 89}], "other_changing_bonds": [{"atoms": "N1–H26", "length_ang": 1.301, "bond_order": 0.44}, {"atoms": "O10–H26", "length_ang": 1.222, "bond_order": 0.43}]}, {"point": "intermediate 2", "what": "an adduct", "molecules": "SiH₉N₄F + OH⁻ + 3 H₂O", "free_energy_at_25_C_kJ_per_mol": {"ωB97M-V": 46.2, "PBE0-D3(BJ)": 39.9, "r²SCAN-D4": 31.6, "LC-ωPBE-D3(BJ)": 48.2, "CCSD(T)": 49.3, "ωB97M-V in C-PCM": 50.1}, "energy_without_thermal_terms_by_ωB97M-V_kJ_per_mol": -43.6, "note": "It's the same molecule as intermediate 3, but for its conformer and any protons away from the centre, with a like group named as the one that leaves. So no saddle need be crossed between them.", "centre": "Si2", "centre's_charge": 1.76, "centre's_neighbours": [{"atoms": "Si2–N5", "group": "NH₂, which leaves", "length_ang": 1.762, "bond_order": 0.71, "charge": -1.02, "hydrogen_bonds_accepted": 1}, {"atoms": "Si2–N1", "group": "NH₂", "length_ang": 1.758, "bond_order": 0.73, "charge": -1.02, "hydrogen_bonds_accepted": 1, "angle_from_the_leaving_atom": 117}, {"atoms": "Si2–N3", "group": "NH₂", "length_ang": 1.731, "bond_order": 0.8, "charge": -1.05, "hydrogen_bonds_accepted": 0, "angle_from_the_leaving_atom": 120}, {"atoms": "Si2–N4", "group": "NH₃", "length_ang": 1.999, "bond_order": 0.42, "charge": -0.79, "hydrogen_bonds_accepted": 0, "angle_from_the_leaving_atom": 88}, {"atoms": "Si2–F6", "group": "F", "length_ang": 1.73, "bond_order": 0.47, "charge": -0.67, "hydrogen_bonds_accepted": 0, "angle_from_the_leaving_atom": 92}]}, {"point": "intermediate 3", "what": "an adduct", "molecules": "SiH₉N₄F + OH⁻ + 3 H₂O", "free_energy_at_25_C_kJ_per_mol": {"ωB97M-V": 46.9, "PBE0-D3(BJ)": 40.6, "r²SCAN-D4": 32.2, "LC-ωPBE-D3(BJ)": 48.9, "CCSD(T)": 49.9, "ωB97M-V in C-PCM": 50.9}, "energy_without_thermal_terms_by_ωB97M-V_kJ_per_mol": -43.6, "note": "It's the same molecule as intermediate 2, but for its conformer and any protons away from the centre, with a like group named as the one that leaves. So no saddle need be crossed between them.", "centre": "Si2", "centre's_charge": 1.76, "centre's_neighbours": [{"atoms": "Si2–N5", "group": "NH₃, which leaves", "length_ang": 2.001, "bond_order": 0.42, "charge": -0.79, "hydrogen_bonds_accepted": 0}, {"atoms": "Si2–N1", "group": "NH₂", "length_ang": 1.758, "bond_order": 0.73, "charge": -1.02, "hydrogen_bonds_accepted": 1, "angle_from_the_leaving_atom": 88}, {"atoms": "Si2–N3", "group": "NH₂", "length_ang": 1.762, "bond_order": 0.71, "charge": -1.02, "hydrogen_bonds_accepted": 1, "angle_from_the_leaving_atom": 88}, {"atoms": "Si2–N4", "group": "NH₂", "length_ang": 1.731, "bond_order": 0.8, "charge": -1.05, "hydrogen_bonds_accepted": 0, "angle_from_the_leaving_atom": 89}, {"atoms": "Si2–F6", "group": "F", "length_ang": 1.731, "bond_order": 0.47, "charge": -0.67, "hydrogen_bonds_accepted": 0, "angle_from_the_leaving_atom": 180}]}, {"point": "saddle 3", "what": "Between the two ends of its descents, Si2–N5 breaks.", "unstable_mode_per_cm": "64i", "that_mode_mostly_changes": ["Si2–N5"], "free_energy_at_25_C_kJ_per_mol": {"ωB97M-V": 64.3, "PBE0-D3(BJ)": 62.9, "r²SCAN-D4": 54.0, "LC-ωPBE-D3(BJ)": 72.7, "CCSD(T)": 69.1, "ωB97M-V in C-PCM": 70.6}, "energy_without_thermal_terms_by_ωB97M-V_kJ_per_mol": -14.2, "centre": "Si2", "centre's_charge": 1.82, "centre's_neighbours": [{"atoms": "Si2–N5", "group": "NH₃, which leaves", "length_ang": 2.695, "bond_order": 0.13, "charge": -0.84, "hydrogen_bonds_accepted": 0}, {"atoms": "Si2–N1", "group": "NH₂", "length_ang": 1.725, "bond_order": 0.77, "charge": -1.02, "hydrogen_bonds_accepted": 1, "angle_from_the_leaving_atom": 83}, {"atoms": "Si2–N3", "group": "NH₂", "length_ang": 1.706, "bond_order": 0.84, "charge": -1.04, "hydrogen_bonds_accepted": 0, "angle_from_the_leaving_atom": 80}, {"atoms": "Si2–N4", "group": "NH₂", "length_ang": 1.725, "bond_order": 0.78, "charge": -1.02, "hydrogen_bonds_accepted": 1, "angle_from_the_leaving_atom": 80}, {"atoms": "Si2–F6", "group": "F", "length_ang": 1.668, "bond_order": 0.54, "charge": -0.6, "hydrogen_bonds_accepted": 1, "angle_from_the_leaving_atom": 174}]}, {"point": "the products' complex", "molecules": "SiH₈N₃OF + NH₃ + OH⁻ + 2 H₂O", "free_energy_at_25_C_kJ_per_mol": {"ωB97M-V": 0.2, "PBE0-D3(BJ)": -0.5, "r²SCAN-D4": -14.8, "LC-ωPBE-D3(BJ)": 5.4, "CCSD(T)": 3.6, "ωB97M-V in C-PCM": 8.0}, "energy_without_thermal_terms_by_ωB97M-V_kJ_per_mol": -89.3, "centre": "Si2", "centre's_charge": 1.8, "centre's_neighbours": [{"atoms": "Si2–N5", "group": "NH₃, which leaves", "length_ang": 4.089, "bond_order": 0, "charge": -0.85, "hydrogen_bonds_accepted": 1}, {"atoms": "Si2–N1", "group": "NH₂", "length_ang": 1.756, "bond_order": 0.73, "charge": -1.03, "hydrogen_bonds_accepted": 1}, {"atoms": "Si2–N3", "group": "NH₂", "length_ang": 1.728, "bond_order": 0.79, "charge": -1.05, "hydrogen_bonds_accepted": 0}, {"atoms": "Si2–N4", "group": "NH₃", "length_ang": 2.058, "bond_order": 0.37, "charge": -0.77, "hydrogen_bonds_accepted": 0}, {"atoms": "Si2–F6", "group": "F", "length_ang": 1.716, "bond_order": 0.48, "charge": -0.66, "hydrogen_bonds_accepted": 0}, {"atoms": "Si2–O10", "group": "OH", "length_ang": 1.661, "bond_order": 0.73, "charge": -0.98, "hydrogen_bonds_accepted": 0}]}], "barrier": {"at_25_C_kJ_per_mol": {"ωB97M-V": 70.3, "PBE0-D3(BJ)": 71.2, "r²SCAN-D4": 62.5, "LC-ωPBE-D3(BJ)": 76.6, "CCSD(T)": 76.7, "ωB97M-V in C-PCM": 73.8}, "range_over_the_methods_kJ_per_mol": 14.2, "that_range_as_percent_of_ωB97M-V's_barrier": 20, "by_ωB97M-V_it_runs": "from the separate reactants to saddle 1", "its_parts_by_ωB97M-V_kJ_per_mol": {"energy_in_a_vacuum": -43.0, "the_continuum": 29.4, "zero_point_energy": 17.7, "thermal_enthalpy": -8.1, "minus_T_times_entropy": 74.3}, "the_same_rise_by_the_structures'_B3LYP-D4_kJ_per_mol": 82.0}, "rates": [{"celsius": 25, "barrier_by_ωB97M-V_kJ_per_mol": 70.3, "log10_of_the_rate_per_second_with_1_mol_per_L_of_etchant": {"ωB97M-V": 0.5, "PBE0-D3(BJ)": 0.3, "r²SCAN-D4": 1.8, "LC-ωPBE-D3(BJ)": -0.6, "CCSD(T)": -0.7, "ωB97M-V in C-PCM": -0.1}, "log10_of_the_dilute_rate_constant_from_the_separate_reactants_by_ωB97M-V_L_per_mol_s": 0.5}, {"celsius": 80, "barrier_by_ωB97M-V_kJ_per_mol": 83.4, "log10_of_the_rate_per_second_with_1_mol_per_L_of_etchant": {"ωB97M-V": 0.5, "PBE0-D3(BJ)": 0.4, "r²SCAN-D4": 1.7, "LC-ωPBE-D3(BJ)": -0.4, "CCSD(T)": -0.4, "ωB97M-V in C-PCM": 0.0}}], "net_reaction": {"about": "That bond's reaction with the neutral reagent, between separate molecules in the continuum with no explicit water, each at 1 mol/L but for water, which is pure. Against eight measured equilibria, ωB97M-V's net reactions are 28 kJ/mol (109%) too favourable for the four in which HF replaces a borate's OH, and 6 (47%) off on average for the rest. Against the NBS tables (Wagman et al., J. Phys. Chem. Ref. Data 11, Suppl. 2, 1982), ωB97M-V in SMD hydrates a lone HF 14 kJ/mol (43%) too weakly, and a water 4 kJ/mol (16%) too strongly, which by itself makes the side with HF too high.", "smiles": "F + N[Si](N)(N)N >> N + N[Si](N)(N)F", "free_energy_at_25_C_kJ_per_mol": {"ωB97M-V": -97.4, "PBE0-D3(BJ)": -93.3, "r²SCAN-D4": -100.8, "LC-ωPBE-D3(BJ)": -94.6, "CCSD(T)": -95.3, "ωB97M-V in C-PCM": -98.0}, "energy_without_thermal_terms_by_ωB97M-V_kJ_per_mol": -91.0}, "other_saddles_or_held_points": {"about": "These are the structures' own B3LYP-D4 energies, with no thermal terms, above the reactants' complex. None is on the paths above.", "list": [{"between": ["intermediate 3", "intermediate 1"], "is_a_saddle": true, "energy_kJ_per_mol": 43.2, "changing_bonds_ang": ["N–H 1.37", "O–H 1.16"]}, {"between": ["the reactants' complex", "intermediate 3"], "is_a_saddle": true, "energy_kJ_per_mol": 72.7, "changing_bonds_ang": ["Si–F 2.40"]}]}, "starts_in_the_search": 9277, "series": ["Si–NH₂, with NH₂ or OH on the centre, in which what changes is the number of OH groups on the centre", "Si–NH₂, with NH₂ or F on the centre, in which what changes is the number of F groups on the centre", "Si–NH₂, with NH₂ or NHSiH₃ on the centre, in which what changes is the number of NHSiH₃ groups on the centre", "Si(NH₂)₃ bound to N, in which what changes is the group that leaves", "Si(NH₂)₃–NH₂ with each etchant"], "structures_ang": {"the separate cluster": ["N -1.198 -1.166 0.421", "Si 0.000 -0.001 -0.001", "N 0.064 1.573 0.702", "N -0.334 0.322 -1.661", "N 1.466 -0.730 0.536", "H -1.166 -1.616 1.333", "H -2.162 -1.032 0.125", "H -0.646 2.262 0.464", "H 0.356 1.682 1.670", "H -0.529 -0.448 -2.296", "H 0.169 1.063 -2.143", "H 2.333 -0.197 0.517", "H 1.647 -1.711 0.332"], "the reactants' complex": ["N -0.512 -0.314 1.817", "Si 0.793 0.571 1.091", "N 0.963 -0.164 -0.468", "N 2.380 0.543 1.742", "N 0.245 2.213 1.131", "F -1.402 0.185 -2.209", "O -2.774 -0.042 0.041", "O -0.783 2.688 -1.581", "O -1.130 -2.412 -2.583", "O 0.726 -2.934 -0.455", "H -0.830 -0.004 2.736", "H -0.421 -1.330 1.829", "H 0.930 2.954 1.270", "H 1.804 0.096 -0.983", "H 2.953 -0.294 1.649", "H 2.574 1.011 2.625", "H -0.612 2.432 1.637", "H -2.306 0.043 -0.828", "H -2.036 -0.130 0.690", "H 0.155 -0.067 -1.098", "H -1.024 1.768 -1.860", "H -0.420 2.570 -0.673", "H -0.500 -2.673 -1.880", "H -1.236 -1.433 -2.463", "H 1.556 -3.328 -0.764", "H 0.907 -1.950 -0.411"], "saddle 1": ["N -0.850 -2.305 -0.617", "Si -0.688 -0.709 0.039", "N -2.342 -0.046 -0.073", "N 0.090 0.473 -1.015", "N -0.496 -0.534 1.752", "F 1.451 -1.385 0.220", "O -2.128 2.596 0.858", "O 0.779 2.579 0.561", "O 2.841 0.635 1.217", "O 2.484 -2.158 -2.033", "H -1.764 -2.745 -0.537", "H -0.110 -2.982 -0.455", "H -3.026 -0.515 0.523", "H -2.737 -0.026 -1.014", "H 0.951 0.156 -1.456", "H -0.525 0.842 -1.742", "H -0.976 0.246 2.196", "H -1.161 2.734 0.832", "H -2.241 1.662 0.517", "H 0.428 -0.657 2.153", "H 0.536 1.826 -0.075", "H 1.108 3.294 -0.004", "H 2.337 -0.135 0.845", "H 2.236 1.391 1.079", "H 2.077 -1.869 -1.169", "H 1.728 -2.367 -2.600"], "intermediate 1": ["N 1.584 0.386 -0.451", "Si -0.104 -0.304 -0.745", "N -0.787 1.321 -0.982", "N -0.109 -1.063 0.858", "N 0.358 -1.305 -2.138", "F -1.771 -0.925 -0.939", "O -2.165 2.463 1.103", "O -0.835 0.747 2.848", "O 1.235 -3.733 -1.116", "O 1.608 1.942 1.808", "H 2.291 -0.336 -0.295", "H 1.933 0.945 -1.232", "H -0.119 2.049 -1.233", "H -1.561 1.354 -1.644", "H -0.730 -1.863 0.964", "H 0.804 -1.301 1.244", "H -0.391 -1.571 -2.776", "H 1.158 -0.981 -2.681", "H -1.661 2.023 0.344", "H -3.095 2.240 0.948", "H -0.615 0.068 2.143", "H -1.397 1.390 2.361", "H 1.030 -3.701 -0.170", "H 0.913 -2.849 -1.471", "H 0.817 1.625 2.288", "H 1.610 1.380 0.964"], "saddle 2": ["N 1.002 1.023 0.073", "Si -0.604 0.300 -0.646", "N -1.217 1.896 -1.105", "N -1.041 -0.328 0.945", "N 0.332 -0.692 -1.768", "F -2.082 -0.427 -1.273", "O -2.480 2.943 1.150", "O -0.442 -3.066 1.225", "O 1.841 -2.629 -0.356", "O 2.488 -0.610 1.295", "H 1.582 1.462 -0.648", "H 0.801 1.772 0.741", "H -0.527 2.615 -1.320", "H -1.938 1.906 -1.826", "H -0.677 -2.101 1.142", "H -0.598 0.098 1.757", "H -0.190 -1.075 -2.554", "H 1.199 -0.288 -2.120", "H -2.028 2.551 0.344", "H -2.387 2.261 1.831", "H -2.041 -0.408 1.119", "H 0.389 -3.112 0.702", "H 2.196 -1.955 0.290", "H 1.258 -2.055 -0.923", "H 3.390 -0.264 1.227", "H 1.776 0.184 0.698"], "intermediate 2": ["N -1.965 1.509 0.247", "Si -1.629 -0.184 -0.085", "N -2.236 -0.979 -1.499", "N -0.035 0.394 -1.145", "N -0.514 -1.015 0.997", "F -2.999 -0.698 0.837", "O 1.150 -2.772 -0.450", "O 2.072 1.264 0.507", "O 0.148 2.299 2.041", "O 3.229 -0.912 -0.235", "H -1.738 2.199 -0.467", "H -2.896 1.709 0.609", "H -1.679 -1.168 -2.326", "H -3.033 -1.604 -1.432", "H -0.269 1.070 -1.876", "H 0.393 -0.406 -1.620", "H 0.328 -0.501 1.257", "H 2.582 2.001 0.141", "H 0.464 -2.265 0.060", "H 1.931 -2.172 -0.404", "H 0.729 0.815 -0.556", "H 2.791 -0.033 0.083", "H -0.647 2.051 1.507", "H 0.906 1.925 1.497", "H 3.857 -1.152 0.462", "H -0.938 -1.376 1.850"], "intermediate 3": ["N -1.211 -1.327 -1.729", "Si -1.515 0.017 -0.636", "N -1.068 -0.196 1.054", "N -2.084 1.549 -1.207", "N 0.359 0.638 -0.964", "F -3.134 -0.516 -0.340", "O 0.020 2.187 2.105", "O 2.247 -0.974 0.366", "O 0.631 -3.000 -0.278", "O 2.579 1.082 1.877", "H -0.590 -1.176 -2.522", "H -2.038 -1.825 -2.053", "H -1.764 -0.677 1.623", "H -0.163 -0.631 1.229", "H -1.492 2.365 -1.327", "H -3.060 1.806 -1.097", "H 1.089 -0.006 -0.565", "H 0.567 0.761 -1.959", "H 0.948 1.857 2.068", "H -0.496 1.407 1.766", "H 0.522 1.547 -0.523", "H 3.075 -1.110 -0.117", "H 1.266 -2.269 -0.011", "H -0.070 -2.510 -0.776", "H 2.914 0.761 2.726", "H 2.467 0.239 1.290"], "saddle 3": ["N 0.098 0.970 1.168", "Si -1.050 0.692 -0.089", "N -2.359 1.787 -0.098", "N -1.096 -0.973 -0.536", "N -2.503 -0.320 1.943", "F -0.281 1.267 -1.452", "O 2.776 1.470 0.174", "O 1.630 -0.259 -3.001", "O 3.154 -0.892 -0.969", "O 1.351 -2.278 0.383", "H -0.123 1.732 1.810", "H 0.363 0.152 1.715", "H -3.170 1.658 0.498", "H -2.598 2.266 -0.964", "H -1.054 -1.166 -1.537", "H -1.799 -1.566 -0.103", "H -1.973 -1.069 2.394", "H 1.849 1.358 0.493", "H 2.989 0.586 -0.255", "H -2.625 0.409 2.650", "H 2.261 -0.526 -2.252", "H 0.959 0.284 -2.555", "H 4.039 -1.248 -1.131", "H 2.077 -1.791 -0.118", "H -3.435 -0.696 1.750", "H 0.520 -1.845 0.082"], "the products' complex": ["N 2.246 0.593 -1.357", "Si 1.072 1.154 -0.178", "N -0.002 2.476 -0.466", "N -0.291 -0.029 -1.166", "N -2.701 0.711 1.334", "F 2.218 2.180 0.583", "O 0.340 -2.326 0.834", "O -2.310 -2.049 0.739", "O 2.507 -2.226 -0.733", "O 0.899 0.202 1.172", "H 3.118 1.120 -1.391", "H 1.933 0.423 -2.312", "H -0.980 2.364 -0.713", "H 0.167 3.370 -0.013", "H 0.014 -1.005 -1.202", "H -1.198 -0.037 -0.694", "H -3.537 0.824 1.912", "H -2.797 1.365 0.553", "H 0.563 -2.807 1.644", "H 2.524 -1.260 -0.942", "H 0.651 -0.777 1.058", "H -0.461 0.269 -2.131", "H -2.455 -1.089 0.933", "H 1.703 -2.320 -0.137", "H -1.312 -2.170 0.782", "H -1.910 1.043 1.891"]}, "run_times": ["search by a learned potential (OrbMol-v2) plus a model of solvation (26 atoms): 913 s on 32 vCPUs (AMD EPYC).", "convergence of saddles, with the descents to their ends, by B3LYP-D4 in C-PCM water, in PySCF, 5 runs (26 atoms): 182 to 750 s each on 8 vCPUs (AMD EPYC).", "relaxation of the lowest candidates by B3LYP-D4 in C-PCM water, in PySCF, 5 runs (26 atoms): 205 to 344 s each on 8 vCPUs (AMD EPYC, Intel Xeon).", "vibrations by B3LYP-D4 in C-PCM water, in PySCF, 8 runs (26 atoms): 543 to 1,058 s each on 16 vCPUs (AMD EPYC, Intel Xeon).", "def2-TZVPD single points in PySCF, in four functionals in SMD water, and in ωB97M-V also in C-PCM and a vacuum, 14 runs (2 to 26 atoms): 11 to 1,236 s each on 4 vCPUs (AMD EPYC, Intel Xeon).", "search by a learned potential (OrbMol-v2) plus a model of solvation, 3 runs (11 to 13 atoms): 122 to 417 s each on 16 vCPUs (AMD EPYC).", "relaxation of the lowest candidates by B3LYP-D4 in C-PCM water, in PySCF, 5 runs (2 to 13 atoms): 12 to 125 s each on 4 vCPUs (AMD EPYC, Intel Xeon).", "vibrations by B3LYP-D4 in C-PCM water, in PySCF, 5 runs (2 to 13 atoms): 7 to 189 s each on 4 vCPUs (AMD EPYC).", "search by a learned potential (OrbMol-v2) plus a model of solvation, 2 runs (2 to 4 atoms): 11 to 14 s each on 4 vCPUs (AMD EPYC)."]}